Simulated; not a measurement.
{"formula": "Sc2Hf2Co3", "space_group": "R-3m", "property": "electric field gradients and quadrupole couplings", "method": {"name": "r²SCAN", "program": "dft", "known_error": "In our tests on 74 crystals, none a known magnet or with a U, 83 quadrupole couplings lay typically 10% from the measured ones, but small ones can be far off, and in four salts with nearly degenerate d orbitals Fe's Mössbauer splittings were mostly 1.6 to 3 times too large."}, "notes": ["The gradients are for atoms at rest. Vzz is the tensor's principal value of largest size. A coupling is the size of eQVzz/h, for the isotope's tabulated quadrupole moment Q (Stone, IAEA, INDC(NDS)-0833, 2021). A site's number counts its element's sites in the structure's order.", "Spin–orbit coupling is left out, which can move the gradients at and beside Hf. In our tests it moved some heavy elements' by next to nothing, and Bi's in Bi₂Se₃ by over half.", "The gradients are those of the magnetic state, whose order, uneven filling of the orbitals or slight distortion can give a site a gradient or an asymmetry that the structure's symmetry forbids. Where it makes a site's atoms differ, the largest is given. An NQR line leaves out the hyperfine field of that order, which would split it.", "The remaining notes are on the crystal's structure and ground state.", "r²SCAN puts the magnetic metals Cr, Fe and Co too low in energy beside many of their compounds, so one that has been made can seem unstable, most of all where that element is among its competing phases.", "r²SCAN can give a metal moments that are too large, or that the real one lacks, and can choose the wrong order."], "caution": "Some of these results are doubtful; see the notes after them.", "structure": {"cell": {"a": 4.437, "c": 21.123}, "sites": [["Sc", "6c", 0, 0, 0.377], ["Hf", "6c", 0, 0, 0.1257], ["Co", "3a", 0, 0, 0], ["Co", "6c", 0, 0, 0.2489]], "relaxed_in": "r²SCAN", "starting_structure": "a calculated one from the Alexandria database"}, "values": {"sites": {"Sc": {"Vzz_1e21_V_per_m2": 3.17, "asymmetry": 0.0, "Vzz_axis": "along c (towards a neighbouring Co)", "isotope": "45Sc", "quadrupole_coupling_size_MHz": 16.9, "highest_NQR_line_MHz": 3.62}, "Hf": {"Vzz_1e21_V_per_m2": -15.3, "asymmetry": 0.0, "isotope": "177Hf", "quadrupole_coupling_size_MHz": 1245, "highest_NQR_line_MHz": 267}, "Co1": {"Vzz_1e21_V_per_m2": 1.88, "asymmetry": 0.0, "isotope": "59Co", "quadrupole_coupling_size_MHz": 19.1, "highest_NQR_line_MHz": 4.1}, "Co2": {"Vzz_1e21_V_per_m2": 1.39, "asymmetry": 0.0, "isotope": "59Co", "quadrupole_coupling_size_MHz": 14.1, "highest_NQR_line_MHz": 3.02}}}, "ground_state": {"method": "r²SCAN", "program": "dft", "energy_above_hull_meV_per_atom": 152, "magnetic_order": "antiferromagnetic"}, "notes_on_the_results": {"notes": ["At Hf, Co1 and Co2, a coarser mesh of k-points may change the gradient by up to a quarter, or by 0.04 × 10²¹ V/m² where it is small."]}, "run_times": {"this_property": ["r²SCAN single point with electric field gradients, 2 runs (14 atoms, spin-polarised): 47 s (432 k-points) and 52 s (784 k-points) on 16 vCPUs (AMD EPYC)."]}}